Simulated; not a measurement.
{"formula": "Ni3P", "space_group": "I-4", "property": "the elastic constants, and the bulk, shear and Young's moduli", "method": {"name": "small strains, starting from the crystal as relaxed in PBE", "program": "our DFT code", "run_in": "PBE", "as_run": ["Our DFT code strained the relaxed crystal, in PBE."], "in_general": "The cell is strained slightly along each independent direction, its atoms are relaxed, and the elastic constants are read from the stresses, in the ground state's own method and magnetic order. The moduli are Hill's means for a dense polycrystal at 0 K. They say how a perfect crystal gives at first, and nothing of when it yields or breaks. Our DFT code, VASP or ABINIT gives the forces and stresses, and our own scripts fit the constants to them. Outside our DFT code they also relax the atoms, and they correct VASP's stress for its cutoff."}, "notes": ["Our DFT code strained the relaxed crystal, in PBE."], "values": {"bulk_modulus_in_GPa": 202, "shear_modulus_in_GPa": 57, "Young's_modulus_in_GPa": 156}, "structure": {"cell": {"a": 8.957, "c": 4.382}, "sites": [["Ni", "8g", 0.0327, 0.1345, 0.2259], ["Ni", "8g", 0.0771, 0.6122, 0.008], ["Ni", "8g", 0.168, 0.7206, 0.4961], ["P", "8g", 0.0486, 0.2146, 0.7305]], "relaxed_in": "PBE", "starting_structure": "a measured one from the Crystallography Open Database"}, "notes_on_the_results": {"notes": ["Elastic constants in GPa (atoms relaxed under strains of about 2%, x along a and y in the plane of a and b): C₁₁ = 260, C₁₂ = 179, C₁₃ = 167, C₃₃ = 273, C₄₄ = 61.0, C₆₆ = 73.8, C₁₆ = −2.4.", "A polycrystal, by Hill's mean: bulk modulus 202 GPa, shear modulus 56.7 GPa, Young's modulus 156 GPa, Poisson's ratio 0.37."]}, "run_times": {"this_calculation": ["Our DFT code, PBE relaxation in a fixed cell for the elastic constants, 4 runs (16 atoms, 13×13×13 k-mesh, 5 steps): 7.6 to 26 min each on 16 vCPUs, summing to 56 min."]}}